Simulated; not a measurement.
{"formula": "HgCd2Te2Se", "space_group": "Cmc2_1", "property": "Bader charges", "method": {"name": "r²SCAN+rVV10, with Bader's analysis of the density", "program": "our DFT code", "known_error": "In our tests on over 100 crystals, our DFT code's and VASP's mean charges of an element differed by 0.01 e in the median, and by about 0.3 e at most, in perchlorates, where our DFT code's match a calculation with all the electrons."}, "notes": ["A Bader charge is not an oxidation state: in a salt it's usually smaller, and in an alloy it also counts how the atoms share the space.", "Our own script averages the atoms' charges, and gives any maximum of the density on a bond between two like atoms of a non-metal or metalloid to those atoms.", "The values leave out spin–orbit coupling.", "The remaining notes are on the crystal's structure and ground state.", "Without spin–orbit coupling, a narrow gap in r²SCAN+rVV10 of a compound of Sb, Te, Hg or Tl can be too wide as well as too narrow.", "With spin–orbit coupling a gap in r²SCAN+rVV10 is usually too narrow, so it needn't be nearer the real one than the gap without."], "structure": {"cell": {"a": 13.528, "b": 7.801, "c": 7.404}, "sites": [["Hg", "4a", 0, 0.1631, 0], ["Cd", "8b", 0.158, 0.3232, 0.4751], ["Te", "8b", 0.1656, 0.3336, 0.8561], ["Se", "4a", 0, 0.1575, 0.361]], "relaxed_in": "r²SCAN+rVV10", "starting_structure": "a calculated one from the Alexandria database"}, "values": {"mean_charges_e": {"Hg": 0.32, "Cd": 0.66, "Te": -0.5, "Se": -0.63}, "mean_basin_volumes_Å3": {"Hg": 28.7, "Cd": 23.8, "Te": 42.8, "Se": 33.3}}, "ground_state": {"method": "r²SCAN+rVV10", "program": "our DFT code", "energy_above_hull_meV_per_atom": 35, "magnetic_order": "none"}, "run_times": {"this_property": ["Our DFT code, r²SCAN+rVV10 single point with Bader charges (12 atoms, 5×5×5 k-mesh): 65 s on 4 vCPUs (AMD EPYC)."]}}